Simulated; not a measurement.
{"step": "SiF3I* → SiF3* + I*", "face": "IrSi(011)", "about": "Part of a network of reactions for the thermal atomic layer deposition of IrSi on itself. The slab was cut from the crystal at rev-vdW-DF2's lattice (a = 5.556, b = 3.295, c = 6.265 Å), and is 7.4 Å thick, with its lowest 50% of atoms held and Si outermost. In rev-vdW-DF2 it had the lowest surface energy, by only 1 to 3%, of 38 endings of 9 low-index faces that aren't polar, each in its smallest cell, at chemical potentials midway between those of the film's equilibria with its two neighbouring solids. In rev-vdW-DF2's tests of this slab with Cl, CO and an adatom, a finer k-mesh than the energies' moved an energy of adsorption by up to 0.03 eV (1.6%), and more held layers by 0.07 eV (4.1%), where the percentages are of those energies' mean size.", "method": "Plane-wave PAW DFT in our DFT code. rev-vdW-DF2 made the structures and vibrations, from starts that learned potentials proposed, and r²SCAN+rVV10, optB88-vdW and RPBE are single points on those structures. optB88-vdW is close kin to rev-vdW-DF2, so their agreement shows little, and RPBE has no dispersion, so it binds large fragments too weakly. A star marks what is adsorbed. Each fragment is alone in its cell on a clean face, where a film that grows is crowded and rough. Energies are electronic, with no zero-point energy unless they say so. The slab is Ir48Si48, with its lowest 48 atoms held, in a cell of 1.57 nm² by 25 Å, with a dipole correction. Its k-mesh is 2×2 shifted for structures and 2×2 shifted for energies, which are extrapolated from a Gaussian smearing of 0.2 eV. Each energy had a search for lower electronic states. rev-vdW-DF2's also tested for a magnet, and the other methods have spin only where it found one. Wavenumbers are with the slab held still, so by the reduced mass the stretch of a bond to one of its atoms is too low, by up to about half where that atom is much the lighter. Reactants and products are each at their lowest found, and apart, from runs that aren't among those timed here. For a metal complex that any cycle doses, a whole silane, H2, O2, O3 and N2O, that is only among the forms in which it lands from the gas. Free molecules and solids were relaxed in rev-vdW-DF2 too, in cells and meshes of their own, and each method has one cutoff for them and the slab. Atoms count as bonded within 1.22 times the sum of their covalent radii plus 0.1 Å, and hollows of different stacking aren't told apart.", "search": "The learned potential PET-MAD began 18 scans and 40 guesses with the bonds half made, and refined the lowest, which it also tried at 24 other places. Another learned potential climbed from 32 copies of the lowest tops. DFT tried 4 of the lowest paths, and a lower one may exist. Moves between sites and conformers are taken to be faster than the step. One calculator jumped between all these structures, which is the likely cause of any warning on its trajectory's energy.", "known_errors": ["Against 15 barriers of small molecules on Ru, Rh, Ir and NiAl, derived from measurements (three are those of functionals that match molecular beams, one of them RPBE), the mean absolute error was 0.41 eV (46% of the mean size) in rev-vdW-DF2, 0.50 (55%) in r²SCAN+rVV10, 0.35 (39%) in optB88-vdW and 0.16 (18%) in RPBE. On average rev-vdW-DF2 put the 7 from the gas 0.56 eV (77%) too low, the 5 splittings on the surface 0.29 eV (31%) too low and the 3 recombinations 0.28 eV (22%) too high. In rev-vdW-DF2, 29 differences between them of over 0.2 eV (0.87 on average) were 58% off, and 86% had the right sign. So rev-vdW-DF2 missed our pass mark (0.2 eV and 25%, with differences under 50% off and 85% right in sign). RPBE met it. Trends between faces are barely tested. No measured case had a halogen, a precursor or a large ligand, or was on Mo or a silicide.", "A random 162 steps were searched again on PET-MAD alone, about three times as hard and from another seed. In rev-vdW-DF2 its top was over 0.1 eV lower (about 14% of a typical barrier) in 24, and that much higher in 11. Only 10 of the lower ones were converged saddles that lead to the products, and those were at most 0.5 eV lower.", "As a test of the program alone, VASP made r²SCAN+rVV10 single points on the same structures for 1099 steps of smaller fragments without spin. Its barriers differed from our DFT code's by a mean 0.004 eV (0.6% of their mean size), and by at most 0.03."], "outcome": "The top is a saddle that was converged on DFT's forces, with a negative curvature along its mode. DFT relaxations from its two sides gave the structures before and after it. Those could stop at 0.05 eV/Å, so either may be a shelf and no true minimum.", "top_above_the_reactants_eV": {"rev-vdW-DF2": 0.41, "r²SCAN+rVV10": 0.41, "optB88-vdW": 0.46, "RPBE": 0.76, "range": "0.35 eV, 69% of their mean size (0.05 eV without RPBE)"}, "top_above_the_free_molecule_eV": {"rev-vdW-DF2": -0.01, "r²SCAN+rVV10": -0.1, "optB88-vdW": -0.05, "RPBE": 1.01, "range": "1.11 eV, 379% of their mean size (0.09 eV without RPBE)", "signs": "differ, but only by RPBE's"}, "reaction_energy_eV": {"rev-vdW-DF2": -1.66, "r²SCAN+rVV10": -1.9, "optB88-vdW": -1.61, "RPBE": -1.47, "range": "0.43 eV, 26% of their mean size (0.29 eV without RPBE)", "signs": "agree"}, "rates": {"about": "By transition-state theory, at kT/h over the highest in free energy of the top and the two sides, with no tunnelling, diffusion or count of equivalent paths. Where two fragments meet, a constant is per site, and is to be multiplied by both coverages. The adsorbate's atoms vibrate harmonically on a rigid slab, with imaginary modes and those under 50 cm⁻¹ raised to that, which understates the entropy of what is loosely bound.", "°C": [200, 300, 400], "forward": {"rev-vdW-DF2_zero_point_change_to_the_top_eV": -0.02, "rev-vdW-DF2_prefactor_over_the_top_at_300_°C_per_s": "1.5e+12", "log10_rate_constant_per_s": {"rev-vdW-DF2": [8.0, 8.8, 9.3], "r²SCAN+rVV10": [8.0, 8.8, 9.3], "optB88-vdW": [7.5, 8.3, 8.9], "RPBE": [4.3, 5.7, 6.6], "range": [3.7, 3.1, 2.7], "range_without_RPBE": [0.5, 0.5, 0.4]}}, "backward": {"rev-vdW-DF2_zero_point_change_to_the_top_eV": -0.01, "rev-vdW-DF2_prefactor_over_the_top_at_300_°C_per_s": "3.8e+12", "log10_rate_constant_per_s": {"rev-vdW-DF2": [-9.4, -5.5, -2.8], "r²SCAN+rVV10": [-11.9, -7.6, -4.6], "optB88-vdW": [-9.3, -5.5, -2.8], "RPBE": [-11.1, -6.9, -4.0], "range": [2.6, 2.1, 1.8], "range_without_RPBE": [2.6, 2.1, 1.8]}}, "from_the_gas": {"about": "Of an ideal gas that is trapped at every collision, and then either leaves or takes this step, on 15 sites a nm².", "collisions_per_site_and_s_at_10_Pa": [5500.0, 5000.0, 4600.0], "log10_chance_per_collision": {"rev-vdW-DF2": [-4.3, -4.1, -4.0], "r²SCAN+rVV10": [-3.3, -3.3, -3.3], "optB88-vdW": [-3.9, -3.8, -3.7], "RPBE": [-15.1, -13.0, -11.6], "range": [11.8, 9.7, 8.3], "range_without_RPBE": [1.0, 0.8, 0.7]}}}, "in_rev-vdW-DF2": {"apart": {"SiF3I*": "no bond to the slab", "SiF3*": "Si to 1 Ir", "I*": "I to 1 Si"}, "along_the_path": {"before": {"eV_against_the_top_on_the_structures_mesh": -0.39, "parting_Si2–I5_Å": 2.41, "bonded": "no bond to the slab"}, "top": {"eV_against_the_top_on_the_structures_mesh": 0.0, "parting_Si2–I5_Å": 2.57, "bonded": "I to 1 Ir"}, "after": {"eV_against_the_top_on_the_structures_mesh": -1.89, "parting_Si2–I5_Å": 3.71, "bonded": "Si to 1 Ir and 1 Si; F to 1 Si; I to 2 Ir and 1 Si"}}, "at_the_top": {"bonds_to_the_slab_Å": {"I5–Ir(s)": [2.84]}, "own_bonds_Å": {"F1–Si2": 1.61, "Si2–F3": 1.61, "Si2–F4": 1.61, "Si2–I5": 2.57}, "bader_charge_e": -0.11, "bader_charges_e": {"F1": -0.87, "Si2": 2.69, "F3": -0.87, "F4": -0.85, "I5": -0.22}, "work_function_eV": {"clean": 4.95, "with_it": 5.2}, "d_band_centre_of_the_bonded_atoms_when_clean_eV": -2.14, "largest_move_of_a_slab_atom_Å": 0.15, "wavenumbers_cm-1": "83i 30 44 45 50 85 132 155 190 249 344 407 747 820 878", "structure_Å": "F1 0.00 0.00 1.98; Si2 -0.27 1.53 2.40; F3 -1.84 1.86 2.54; F4 0.13 1.41 3.96; I5 1.38 3.49 2.20; Ir(s) 1.00 4.43 -0.46"}}, "notes": ["SiF3I* is taken as it lands from the gas, with no full bond from its Si to the slab. A form with one may be much lower, and may be the one in which it lands on another face.", "In RPBE the reactant lies above the free molecule at this structure, so that method's rates here mean little."], "run_times": ["a search for a fragment's poses with the learned potential PET-MAD (101 atoms): 560 s on 16 vCPUs (Intel Xeon).", "a search for a step's saddles with the learned potential PET-MAD (101 atoms): 1,028 s on 16 vCPUs (Intel Xeon).", "rev-vdW-DF2 search for a saddle and its ends in our DFT code, with the learned potential PET-MAD choosing the steps, 2 runs (101 atoms): 2,299 to 2,318 s each on 16 vCPUs (Intel Xeon).", "rev-vdW-DF2 relaxation of a slab in our DFT code (96 atoms): 55 s on 16 vCPUs (AMD EPYC).", "rev-vdW-DF2 single point on a slab in our DFT code, with a search for lower electronic states, 3 runs (96 to 101 atoms): 29 to 266 s each on 16 vCPUs (AMD EPYC).", "r²SCAN+rVV10 single point on a slab in our DFT code, with a search for lower electronic states, 2 runs (96 to 101 atoms): 116 to 453 s each on 16 vCPUs (AMD EPYC, Intel Xeon).", "optB88-vdW single point on a slab in our DFT code, with a search for lower electronic states, 2 runs (96 to 101 atoms): 31 to 131 s each on 16 vCPUs (AMD EPYC, Intel Xeon).", "RPBE single point on a slab in our DFT code, with a search for lower electronic states, 2 runs (96 to 101 atoms): 21 to 35 s each on 16 vCPUs (AMD EPYC).", "searches for saddles and their ends with a learned potential, and not DFT (101 atoms): 27 s on one shared H100.", "rev-vdW-DF2 force constants of an adsorbate by finite differences in our DFT code (101 atoms): 1,556 s on 16 vCPUs (Intel Xeon)."]}